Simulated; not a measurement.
{"formula": "Ce3EuO4Br4", "space_group": "P4mm", "property": "electric field gradients and quadrupole couplings", "method": {"name": "r²SCAN+rVV10", "program": "dft", "known_error": "In our tests on 74 crystals, none a known magnet or with a U, 83 quadrupole couplings lay typically 10% from the measured ones, but small ones can be far off, and in four salts with nearly degenerate d orbitals Fe's Mössbauer splittings were mostly 1.6 to 3 times too large."}, "notes": ["The gradients are for atoms at rest. Vzz is the tensor's principal value of largest size. A coupling is the size of eQVzz/h, for the isotope's tabulated quadrupole moment Q (Stone, IAEA, INDC(NDS)-0833, 2021). A site's number counts its element's sites in the structure's order.", "Spin–orbit coupling is left out, which can move the gradients at and beside Ce and Eu. In our tests it moved some heavy elements' by next to nothing, and Bi's in Bi₂Se₃ by over half.", "The remaining notes are on the crystal's structure and ground state.", "r²SCAN leaves the 4f electron of trivalent Ce at the Fermi level, which can make an insulator a metal. A partly filled 4f shell has several states in r²SCAN, and a calculation can end in one that is up to 0.1 eV per atom above the lowest. r²SCAN puts Eu's filled 4f levels too high, which narrows the gap of a compound of divalent Eu or closes it, and its volume can be 5% too small. It also binds trivalent Eu too weakly, by about 0.6 eV for each Eu atom beyond its usual error, in our test against measurement.", "Without a U, r²SCAN+rVV10 can turn an insulating oxide or halide with moments into a metal.", "r²SCAN+rVV10 can give a metal moments that are too large, or that the real one lacks, and can choose the wrong order."], "caution": "Some of these results are doubtful; see the notes after them.", "values": {"sites": {"Ce1": {"Vzz_1e21_V_per_m2": null}, "Ce2": {"Vzz_1e21_V_per_m2": null}, "Ce3": {"Vzz_1e21_V_per_m2": null}, "Eu": {"Vzz_1e21_V_per_m2": null}, "O1": {"Vzz_1e21_V_per_m2": -0.3, "asymmetry": 0.55, "isotope": "17O", "quadrupole_coupling_size_MHz": 0.184, "highest_NQR_line_MHz": 0.052}, "O2": {"Vzz_1e21_V_per_m2": -0.35, "asymmetry": 0.41, "isotope": "17O", "quadrupole_coupling_size_MHz": 0.219, "highest_NQR_line_MHz": 0.064}, "Br1": {"Vzz_1e21_V_per_m2": 0.43, "asymmetry": 0.07, "Vzz_axis": "along c (towards a neighbouring Ce)", "isotope": "79Br", "quadrupole_coupling_size_MHz": 3.23, "highest_NQR_line_MHz": 1.62}, "Br2": {"Vzz_1e21_V_per_m2": -4.83, "asymmetry": 0.15, "Vzz_axis": "along c", "isotope": "79Br", "quadrupole_coupling_size_MHz": 36.0, "highest_NQR_line_MHz": 18.1}, "Br3": {"Vzz_1e21_V_per_m2": -4.93, "asymmetry": 0.15, "Vzz_axis": "along c (towards a neighbouring Eu)", "isotope": "79Br", "quadrupole_coupling_size_MHz": 36.8, "highest_NQR_line_MHz": 18.5}, "Br4": {"Vzz_1e21_V_per_m2": -1.11, "asymmetry": 0.61, "Vzz_axis": "along c (towards a neighbouring Ce)", "isotope": "79Br", "quadrupole_coupling_size_MHz": 8.27, "highest_NQR_line_MHz": 4.39}}}, "structure": {"cell": {"a": 4.056, "c": 14.866}, "sites": [["Ce", "1a", 0, 0, 0], ["Ce", "1a", 0, 0, 0.4921], ["Ce", "1b", 0.5, 0.5, 0.6539], ["Eu", "1b", 0.5, 0.5, 0.1552], ["O", "2c", 0.5, 0, 0.0695], ["O", "2c", 0.5, 0, 0.5728], ["Br", "1a", 0, 0, 0.2525], ["Br", "1a", 0, 0, 0.7505], ["Br", "1b", 0.5, 0.5, 0.3947], ["Br", "1b", 0.5, 0.5, 0.8901]], "relaxed_in": "r²SCAN+rVV10", "starting_structure": "a calculated one, made by putting other elements into a structure from the Materials Project or the Crystallography Open Database and relaxing it with the learned potential PET-OMat"}, "ground_state": {"method": "r²SCAN+rVV10", "program": "dft", "energy_above_hull_meV_per_atom": 0, "magnetic_order": "antiferromagnetic"}, "notes_on_the_results": {"notes": ["In 10²¹ V/m², Vzz comes out as +15.5 (asymmetry 0.25) at Ce1, +8.61 (asymmetry 0.22) at Ce2 and +8.02 (asymmetry 0.22) at Ce3. That isn't given as a value, since the f shell may be partly filled, and this calculation can't be relied on for which of its orbitals are filled.", "In 10²¹ V/m², Vzz comes out as +9.5 (asymmetry 0.05) at Eu. That isn't given as a value, since the f shell isn't half full, and this calculation can't be relied on for which of its orbitals are filled.", "By Löwdin's projections, Br2's p orbital along the axis of Vzz holds 1.82 electrons, and the two across it 1.78 each on average; Br3's p orbital along the axis of Vzz holds 1.81 electrons, and the two across it 1.78 each on average; Br4's p orbital along the axis of Vzz holds 1.80 electrons, and the two across it 1.81 each on average. These counts move charge from anions to cations, so they compare only between sites with like neighbours, and to about 0.03 electron. In our tests an imbalance of under 0.2 electron followed the gradient poorly.", "At O1 and O2, a coarser mesh of k-points may change the gradient by up to a quarter, or by 0.04 × 10²¹ V/m² where it is small.", "The gradients are those of the magnetic state, whose order, uneven filling of the orbitals or slight distortion can give a site a gradient or an asymmetry that the structure's symmetry forbids. Where it makes a site's atoms differ, the largest is given. Vzz runs from −0.30 to +0.28 at O1. An NQR line leaves out the hyperfine field of that order, which would split it.", "The remaining notes are on the crystal's structure and ground state.", "The crystal's strongest bonds, judged by their lengths, formed layers before its relaxation, and now form a three-dimensional network.", "Its Eu has a moment of about 6 μB, which marks it as trivalent, or nearly so. The real trivalent ion has no moment in its ground state, since its orbital moment, which is left out here, cancels its spin. r²SCAN+rVV10 also puts its one empty majority-spin 4f level at or just above the Fermi level, which closes any real gap or makes it far too narrow.", "The ground state's Fermi level lies less than 0.1 eV below a gap of about 0.5 eV, with 2 holes between them for every 24 atoms."]}, "run_times": {"this_property": ["r²SCAN+rVV10 single point with electric field gradients, with its SCF unconverged (24 atoms, 396 k-points, spin-polarised): 22 min on 16 vCPUs (Intel Xeon).", "r²SCAN+rVV10 single point with electric field gradients (24 atoms, 396 k-points, spin-polarised): 28 min on 32 vCPUs (AMD EPYC).", "r²SCAN+rVV10 single point with electric field gradients (24 atoms, 200 k-points, spin-polarised): 46 min on 16 vCPUs (Intel Xeon).", "r²SCAN+rVV10 single point (24 atoms, 200 k-points, spin-polarised): 72 min on 16 vCPUs (AMD EPYC).", "Together these used 52 vCPU-hours."]}}